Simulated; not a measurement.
{"formula": "Nb2PtSe4S2", "space_group": "C2/m", "property": "one free layer's structure and bands, and the energy to peel it off the crystal", "method": {"name": "r²SCAN+rVV10", "program": "dft", "known_error": "In our tests its exfoliation energies lay within the wide scatter of measurements for three crystals and 35% under the one measurement for a fourth, and of gapless layers only graphene has been compared, whose work function it put 0.3 eV too low."}, "notes": ["The layer's values leave out spin–orbit coupling.", "The shortest contact between the crystal's layers is Se–Se.", "The layer was relaxed with about 14 Å of vacuum between its images, keeping its symmetry, and wasn't tested for distortions or unstable vibrations. Its cell is converged to about 0.3% by its stress, with any steps made between relaxations in fixed cells.", "The space group and the ground state are the bulk crystal's, as are the sizes of the errors in the later notes, though their warnings about the method hold for the layer too."], "caution": "Some of these results are doubtful; see the notes after them.", "values": {"exfoliation_energy_meV_per_Å2": 22.8, "exfoliation_energy_meV_per_atom": 79, "layer_band_gap_eV": 0.0, "layer_states_at_fermi_level_per_eV_per_atom": 0.19, "layer_band_overlap_eV": 0.51, "layer_work_function_eV": 5.44, "layer_magnetic_order": "none", "layer_thickness_between_outermost_nuclei_Å": 4.0, "layer_strain_when_freed_percent": {"least": -0.4, "greatest": -0.1}, "layer_spacing_in_the_crystal_Å": 6.15, "shortest_contact_between_layers_Å": 3.49}, "structure": {"free_layer": {"layer_group_in_its_standard_setting": "c2/m11", "cell": {"a": 3.346, "b": 9.446, "gamma": 100.2}, "columns": ["element", "x", "y", "height_Å"], "atoms": [["Pt", 0.0, 0.0, 0.0], ["Nb", 0.3534, 0.7069, -0.469], ["Nb", 0.6466, 0.2931, 0.469], ["Se", 0.9235, 0.8469, -2.001], ["Se", 0.7562, 0.5125, -1.387], ["Se", 0.2438, 0.4875, 1.387], ["Se", 0.0765, 0.1531, 2.001], ["S", 0.1066, 0.2131, -1.221], ["S", 0.8934, 0.7869, 1.221]], "relaxed_in": "r²SCAN+rVV10"}, "bulk_crystal": {"cell": {"a": 12.407, "b": 3.351, "c": 10.541, "beta": 118.51}, "sites": [["Pt", "2a", 0, 0, 0], ["Nb", "4i", 0.3201, 0, 0.7128], ["Se", "4i", 0.2254, 0, 0.129], ["Se", "4i", 0.3456, 0, 0.4675], ["S", "4i", 0.0137, 0, 0.2286]], "relaxed_in": "r²SCAN+rVV10", "starting_structure": "a calculated one from the Open Quantum Materials Database"}}, "ground_state": {"method": "r²SCAN+rVV10", "program": "dft", "energy_above_hull_meV_per_atom": 36, "magnetic_order": "none"}, "notes_on_the_results": {"notes": ["The layer's bands overlap only slightly, and the method makes gaps too narrow, so the real layer may have one."]}, "run_times": {"this_property": ["r²SCAN+rVV10 single point, 10 runs (9 atoms): from 13 s (102 k-points, cell with vacuum) to 40 s (1,122 k-points) on 16 vCPUs, summing to 4.3 min.", "r²SCAN+rVV10 relaxation in a fixed cell, 4 runs (9 atoms, 102 k-points, cell with vacuum): from 12 s (5 steps) to 25 s (4 steps) on 16 vCPUs (AMD EPYC), summing to 79 s.", "r²SCAN+rVV10 single point with band energies, 3 runs (9 atoms, 102 k-points, cell with vacuum): from 10 s (bands at 28 k-points) to 41 s (bands at 114 k-points) on 16 vCPUs, summing to 65 s.", "Together these used 1.8 vCPU-hours."]}}